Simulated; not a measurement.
{"formula": "CsKSnF6", "space_group": "P312", "property": "spin–orbit splittings at the band edges", "method": {"name": "r²SCAN with spin–orbit coupling", "program": "dft", "known_error": "In our tests on 11 semiconductors with no atom heavier than tellurium, r²SCAN's split-off energies were typically 5% under the measured ones (in Carrier and Wei, arXiv:cond-mat/0403409), while its gaps are usually too narrow, and its spin splittings have had only one test against measurement (Sakano et al., arXiv:1205.3005)."}, "notes": ["The bands, and so the gap, were made self-consistent with spin–orbit coupling, with no atom moved.", "The remaining notes are on the crystal's structure and ground state.", "The gap of a halide in r²SCAN is typically 25 to 35% too narrow, by our tests."], "structure": {"cell": {"a": 6.386, "c": 5.819}, "sites": [["Cs", "1a", 0, 0, 0], ["K", "1d", "1/3", "2/3", 0.5], ["Sn", "1f", "2/3", "1/3", 0.5], ["F", "6l", 0.4143, 0.0741, 0.6918]], "relaxed_in": "r²SCAN", "starting_structure": "a calculated one from the Alexandria database"}, "values": {"r²SCAN_gap_without_the_coupling_eV": 6.49, "r²SCAN_gap_with_the_coupling_eV": 6.49, "valence_top_at": "Γ", "conduction_bottom_at": "Γ", "valence_spin_splitting_meV": 0, "valence_spin_splitting_coefficient_α_eV_Å": "under 0.05", "conduction_spin_splitting_meV": 0, "conduction_spin_splitting_coefficient_α_eV_Å": "under 0.05"}, "ground_state": {"method": "r²SCAN", "program": "dft", "energy_above_hull_meV_per_atom": 37, "magnetic_order": "none"}, "notes_on_the_results": {"notes": ["Without the coupling, the valence edge at Γ has three levels within 63 meV. With it, the second pair of levels there lies 49 meV lower than the first, and the third 83 meV lower. The closest fit to one threefold level has a split-off energy of 41 meV. That doesn't count as a value, since unrelated levels can fit so small an energy by chance.", "Without the coupling, the conduction edge isn't a threefold level that lies clear of the other bands, so it gets no split-off energy.", "Spins at the valence edge: the band's two branches lie within 1 meV of each other. Near Γ they have no splitting that is linear in k, or one with a coefficient under 0.05 eV Å.", "Spins at the conduction edge: the band's two branches lie within 1 meV of each other. Near Γ they have no splitting that is linear in k, or one with a coefficient under 0.05 eV Å."]}, "run_times": {"this_property": ["r²SCAN+SOC single point with band energies (9 atoms, 4×4×4 k-mesh, with a search for the band edges over many further k-points): 15 s on 16 vCPUs (Intel Xeon)."]}}